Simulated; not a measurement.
{"formula": "RbKPuO4", "space_group": "Cmcm", "property": "relaxed structure and formation energy", "method": {"name": "r²SCAN+U (U = 1 eV on Pu)", "program": "dft", "known_error": "On 18 oxides and halides of Np and Pu in our tests, each left out of the fit of its elements' energies, it missed measured formation enthalpies by 0.04 eV per atom on average, but, partly against estimated enthalpies, it put some halides 0.05 to 0.27 too low."}, "notes": ["A learned potential took the relaxation's first steps, and DFT finished it. No distortion of lower symmetry was looked for, except any that an order of spins or orbitals brings, so the crystal may be unstable against one.", "The values with spin–orbit coupling rest on a further run, with no atom moved and the spins started along c. All the others leave it out.", "The hull is built from a list of measured and predicted phases of these elements, in the same method. Most of those were relaxed by a learned potential and then loosely by DFT, which in a few left the potential's cell as it was.", "The energies of the metals with a U, and of O₂, F₂ and Cl₂, each have a shift that is fitted to measured formation enthalpies.", "The density takes Pu's mass number as 244.", "A label such as O1 counts that element's sites, in the structure's order.", "The formation energy is relative to bcc Rb, bcc K, Pu's fitted energy and O₂'s fitted energy.", "Our list of phases has no other structure of this formula, so none was compared.", "The moments on plutonium are the spins alone, without the orbital moment, which opposes the spin and is usually as large or larger. The real moments on plutonium, and their order, may be quite different, or they may vanish.", "Plutonium has no stable isotope, so this crystal is radioactive.", "The formation energy isn't corrected for spin–orbit coupling.", "In our tests on NpO₂ and PuO₂, the gap in r²SCAN+U was 0.9 to 1.4 eV too narrow (against the measured gaps in McCleskey et al., J. Appl. Phys. 113, 013515, 2013).", "r²SCAN+U can choose the wrong magnetic order, or give one to a crystal that really has none."], "caution": "Some of these results are doubtful; see the notes after them.", "values": {"formation_energy_eV_per_atom": -2.449, "energy_above_hull_meV_per_atom": 0, "band_gap_eV": 1.21, "gap_is_direct": false, "least_direct_gap_eV": 1.3, "density_g_per_cm3": 5.68, "volume_Å3_per_atom": 18.08, "magnetic_order": "ferromagnetic", "kind_of_order_is_decided_in_this_method": false, "net_moment_μB_per_formula_unit": 2.0, "band_gap_with_spin_orbit_eV": 1.2, "dimensions_of_bonding": 3, "is_polar": false, "nearest_neighbours_Å": {"Pu–O": 1.88, "Rb–O": 2.81, "K–O": 2.88}, "neighbours": {"Rb": "9 O (1 at 2.81, 4 at 2.97 and 4 at 3.08 Å)", "K": "9 O at 2.88 to 3.08 Å", "Pu": "6 O (1 at 1.88, 1 at 1.89 and 4 at 2.17 Å, the nearest two 180° apart) [PuO₆ octahedron, uneven bonds]", "O1": "1 Pu at 1.89 Å, 3 K (1 at 2.88 and 2 at 3.08 Å) and 2 Rb at 3.08 Å", "O2": "1 Pu at 1.88 Å, 3 Rb (1 at 2.81 and 2 at 3.08 Å) and 2 K at 3.07 Å", "O3": "2 Pu at 2.17 Å (180° apart), 2 K at 2.89 Å and 2 Rb at 2.97 Å"}, "shortest_distances_of_other_pairs_Å": {"K–Pu": 3.61, "Rb–Pu": 3.67, "Rb–K": 3.94}, "lowest_mixture_of_other_formulas": [{"formula": "Rb2PuO4", "space_group": "I4/mmm", "share_of_atoms": 0.5, "formation_energy_eV_per_atom": -2.441, "structure_is_from": "the Materials Project"}, {"formula": "K2PuO4", "space_group": "I4/mmm", "share_of_atoms": 0.5, "formation_energy_eV_per_atom": -2.456, "structure_is_from": "the Materials Project"}], "energy_above_that_mixture_meV_per_atom": 0}, "structure": {"cell": {"a": 6.146, "b": 13.388, "c": 6.152}, "sites": [["Rb", "4c", 0, 0.0983, 0.25], ["K", "4c", 0, 0.3926, 0.25], ["Pu", "4c", 0, 0.7484, 0.25], ["O", "4c", 0, 0.6075, 0.25], ["O", "4c", 0, 0.8884, 0.25], ["O", "8d", 0.25, 0.25, 0]], "relaxed_in": "r²SCAN+U (U = 1 eV on Pu)", "before_relaxation": {"source": "a calculated one from the Alexandria database", "space_group": "Cmcm", "cell": {"a": 6.141, "b": 13.734, "c": 6.14}, "sites": [["Rb", "4c", 0, 0.0963, 0.25], ["K", "4c", 0, 0.3956, 0.25], ["Pu", "4c", 0, 0.7486, 0.25], ["O", "4c", 0, 0.6082, 0.25], ["O", "4c", 0, 0.8883, 0.25], ["O", "8d", 0.25, 0.25, 0]]}}, "notes_on_the_results": {"notes": ["Through its 6 O, Pu shares corners with 4 Pu (Pu–O–Pu 180°). That count leaves out Rb and K.", "The magnetic order is undecided, since the lowest states are too close to rank with confidence.", "An order of the f orbitals shifts atoms by up to 0.04 Å, which is averaged out in the structure that is given.", "Occupations of the f shells' natural orbitals, out of 1 for each spin, with U = 1 eV on Pu: Pu, majority 0.99, 0.97, 0.60, 0.34, 0.30, 0.23, 0.17 and minority 0.44, 0.23 × 2, 0.14 × 2, 0.09, 0.00. These 5f orbitals are found without spin–orbit coupling, which would mix them, so the real states are combinations of them.", "The electrons with a U may settle in several states, and this is the lowest that a search found in this cell. The orbitals with a U have less symmetry than the starting structure, and the atoms were free to follow.", "The band gap is indirect, from the zone-boundary point k = (0.5, 0.5, 0.5) to a point near k = (0, 0, 0.3). Both edges of the gap belong to the majority spin. The least direct gap within one spin lies at the zone-boundary point k = (0.5, 0.5, 0.5). Here k is in the reciprocal axes of the conventional cell."]}, "run_times": {"relaxation_and_ground_state": ["The learned potential PET-OMat, first guess at the structure, which DFT may not use (14 atoms): 8 s on 4 vCPUs (AMD EPYC).", "r²SCAN+U single point, 14 runs: from 22 s (14 atoms, 36 k-points, light settings) to 3.2 min (14 atoms, 36 k-points, spin-polarised) on 4 vCPUs (Intel Xeon), summing to 15 min.", "r²SCAN+U single point, 8 runs (spin-polarised): from 18 s (28 atoms, 24 k-points, light settings) to 3.1 min (56 atoms, 16 k-points, light settings) on 16 vCPUs (Intel Xeon), summing to 7.0 min.", "r²SCAN+U search for the lowest filling of the orbitals, 3 runs (14 atoms, 3×3×3 k-mesh, spin-polarised, light settings): 50 s to 3.8 min each on 4 vCPUs (Intel Xeon), summing to 7.3 min.", "r²SCAN+U relaxation, 6 runs (spin-polarised): from 49 s (14 atoms, 36 k-points, 2 steps) to 8.7 min (28 atoms, 144 k-points, 2 steps) on 16 vCPUs (Intel Xeon), summing to 19 min.", "r²SCAN+U relaxation (56 atoms, 72 k-points, spin-polarised, 4 steps): 64 min on 32 vCPUs (Intel Xeon).", "r²SCAN+U single point with band energies, 3 runs (14 atoms, 288 k-points, spin-polarised): from 60 s (bands at 23 k-points) to 2.3 min (bands at 7 k-points) on 16 vCPUs (Intel Xeon), summing to 4.7 min.", "r²SCAN+U single point with band energies (14 atoms, 36 k-points, bands at 17 k-points, spin-polarised): 2.0 min on 4 vCPUs (Intel Xeon).", "r²SCAN+U+SOC single point with band energies (14 atoms, 36 k-points, bands at 17 k-points): 2.4 min on 16 vCPUs (Intel Xeon).", "Together these used 45 vCPU-hours."]}}